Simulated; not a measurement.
{"material": "amorphous Si₇₈Ca₂₂ oxide", "family": "silicate glasses and oxynitrides", "design": {"base": "Si", "second": "Ca", "second_percent": 22, "third": null, "third_percent": 0, "fourth": null, "fourth_percent": 0, "nitrogen": 0}, "nominal_atomic_percent": {"Ca": 7.91, "O": 64.03, "Si": 28.06}, "method": "The learned potential PET-MAD-S 1.6 cooled 6 melts of about 100 atoms (starting temperature 3800 to 4400 K) at 83 to 98 K/ps, with its pressure corrected to DFT's, to 45% of their starting temperature, and then to 300 K in a few ps. r²SCAN+rVV10 then relaxed each glass's atoms and volume at 0 K. Springs kept the hot anions from pairing. So fast a quench leaves more disorder than a real glass has, and the composition may really crystallise or unmix. VASP then calculated the cells in r²SCAN+rVV10 at one k-point, without spin. A cell counts as relaxed if no force is over 0.15 eV/Å. A learned potential proposes how the ions follow a strain or a field, and directions in which it slides are pinned. That can leave one cell's modulus a fifth too high. The moduli are Voigt's averages, an upper bound. Neighbours are counted within 1.32 times the cation's usual distance to its three nearest anions, and their means are over the cations. The mean bond length averages each kind of bond's median. The formation energy is from the elements' crystals and molecules, whose runs had their own cutoff and k-meshes, with no correction. The electrons' responses are plain r²SCAN's. The spectrum is of independent electrons on a finer mesh, with the empty bands raised by HSE06's shift. Tauc's line is fitted where α is 30,000 to 200,000 per cm, and no gap is given where it ends well below the cells' lowest transitions. The index is at 633 nm, from ε∞ in a finite field, with that spectrum's dispersion.", "check_against_measurements": {"summary": "Against measurements on dense films and bulk glasses of oxides and oxynitrides, this method's mean error, and its root-mean-square error in a change, were: density 1% low and 5% (45 cases); Young's modulus 18% low and 21% (29 cases); index 1% high and 3% (34 cases); dielectric constant κ 3% low and 37% (76 cases); Tauc gap 13% low and 23% (31 cases, and 1 with no value). Over amorphous materials of all sorts, they were 1% high and 2% for 50 bond lengths, and 1% high and 13% for 53 coordination numbers. No formation energy or thermal conductivity was compared.", "properties": {"density": {"bar": "met", "least_change_taken_as_resolved": "12%"}, "Young's modulus": {"bar": "missed, with an error in a change of 21% (23% among films), against a bar of 11% and 64% for predicting no change", "least_change_taken_as_resolved": "26%"}, "refractive index": {"bar": "missed, with an error in a change of 4.1% among films, against a bar of 3.5% and 19% for predicting no change", "least_change_taken_as_resolved": "7%"}, "dielectric constant κ": {"bar": "missed, with an error in a change of 37% (45% among films), against a bar of 15% and 90% for predicting no change", "least_change_taken_as_resolved": "57%"}, "Tauc gap": {"bar": "missed, with an error in a change of 23%, against a bar of 9% and 39% for predicting no change", "least_change_taken_as_resolved": "26%"}, "mean bond length": {"bar": "missed, with an error in a change of 2.7% among films, against a bar of 2% and 22% for predicting no change", "least_change_taken_as_resolved": "4%"}, "mean coordination number": {"bar": "missed, with an error in a change of 13% (15% among films), against a bar of 10% and 69% for predicting no change", "least_change_taken_as_resolved": "17%"}}}, "density_g_per_cm3": {"mean": 2.497, "standard_error": 0.024, "cells": 6}, "youngs_modulus_gpa": {"mean": 67.13, "standard_error": 1.763, "cells": 6}, "refractive_index": {"mean": 1.542, "standard_error": 0.008, "cells": 4}, "static_dielectric_constant": {"mean": 5.649, "standard_error": 0.266, "cells": 4}, "tauc_gap_ev": {"mean": 6.897, "standard_error": 0.066, "cells": 4}, "mean_coordination": {"mean": 4.417, "standard_error": 0.027, "cells": 6}, "mean_bond_length_angstrom": {"mean": 1.856, "standard_error": 0.008, "cells": 6}, "formation_energy_ev_per_atom": {"mean": -3.062, "standard_error": 0.005, "cells": 6}, "reuss_lower_bound_on_youngs_modulus_gpa": 60.736, "neighbours": {"Ca": {"O": {"number": 5.875, "median_distance_angstrom": 2.406}}, "O": {"Ca": {"number": 0.734, "median_distance_angstrom": 2.406}, "Si": {"number": 1.75, "median_distance_angstrom": 1.625}}, "Si": {"O": {"number": 4.0, "median_distance_angstrom": 1.625}}}, "spectrum": {"note": "Near and below the gap it includes the defect states that so fast a quench leaves.", "photon_energy_ev": [5.9, 6.4, 6.9, 7.4, 7.9, 8.4, 8.9, 9.4, 9.9], "epsilon_2": [0.001, 0.013, 0.053, 0.112, 0.217, 0.416, 0.76, 1.232, 1.524]}, "notes_on_the_results": {"remarks": ["HSE06's highest filled and lowest empty levels at Γ, which may be a defect's, lie 5.86, 6.00, 5.93, 6.12 eV apart in the cells. It puts the six levels on each side of the gap 1.18 eV further apart, on average, than r²SCAN does.", "Tauc's line is fitted to the cells' mean r²SCAN spectrum of independent electrons, raised by that much, where α is 30,000 to 200,000 cm⁻¹. α first reaches 10,000 cm⁻¹ at 6.85 eV and 100,000 cm⁻¹ at 8.45 eV.", "The cells' own indices are 1.558, 1.522, 1.542, 1.547, and those cells' mean density is 2.497 g/cm³."]}, "run_times": ["melt and quench on the learned potential PET-MAD-S 1.6 (with VASP's single points, to correct its pressure), 6 runs (100 atoms): 4,132 to 8,112 s each on 4 vCPUs (AMD EPYC, Intel Xeon).", "r²SCAN+rVV10 relaxation in VASP, 6 runs (100 atoms): 493 to 1,715 s each on 16 vCPUs (AMD EPYC, Intel Xeon).", "r²SCAN response to a field in VASP, 4 runs (100 atoms): 1,079 to 2,523 s each on 16 vCPUs (AMD EPYC, Intel Xeon).", "r²SCAN response to a field in VASP (again, by damped steps, as the Born charges had missed their sum rule), 3 runs (100 atoms): 2,355 to 3,127 s each on 16 vCPUs (AMD EPYC).", "r²SCAN+rVV10 force constants in VASP, 4 runs (100 atoms): 554 to 957 s each on 16 vCPUs (AMD EPYC).", "r²SCAN+rVV10 elastic constants in VASP, 6 runs (100 atoms): 883 to 1,369 s each on 16 vCPUs (AMD EPYC, Intel Xeon).", "HSE06 levels in VASP, 4 runs (100 atoms): 143 to 207 s each on 16 vCPUs (AMD EPYC, Intel Xeon).", "r²SCAN optical spectrum in VASP, 4 runs (100 atoms): 477 to 852 s each on 16 vCPUs (AMD EPYC)."]}